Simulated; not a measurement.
{"formula": "Cs2KCdF5", "space_group": "Immm", "property": "spin–orbit splittings at the band edges", "method": {"name": "r²SCAN with spin–orbit coupling", "program": "dft", "known_error": "In our tests on 11 semiconductors with no atom heavier than tellurium, r²SCAN's split-off energies were typically 5% under the measured ones (in Carrier and Wei, arXiv:cond-mat/0403409), while its gaps are usually too narrow, and its spin splittings have had only one test against measurement (Sakano et al., arXiv:1205.3005)."}, "notes": ["The bands, and so the gap, were made self-consistent with spin–orbit coupling, with no atom moved.", "The crystal has an inversion, which with time reversal keeps every level twofold, so no band's spins are split.", "Coordinates of k are in the reciprocal axes of the conventional cell.", "The remaining notes are on the crystal's structure and ground state.", "The gap of a halide in r²SCAN is typically 25 to 35% too narrow, by our tests."], "structure": {"cell": {"a": 4.363, "b": 6.397, "c": 13.954}, "sites": [["Cs", "4i", 0, 0, 0.2876], ["K", "2b", 0, 0.5, 0.5], ["Cd", "2d", 0.5, 0, 0.5], ["F", "2c", 0.5, 0.5, 0], ["F", "8l", 0, 0.2529, 0.1137]], "relaxed_in": "r²SCAN", "starting_structure": "a calculated one from the Alexandria database"}, "values": {"r²SCAN_gap_without_the_coupling_eV": 4.9, "r²SCAN_gap_with_the_coupling_eV": 4.89, "valence_top_at": "near k = (0.5, 0.5, 0.08)", "conduction_bottom_at": "Γ", "valence_spin_splitting_meV": 0, "valence_spin_splitting_coefficient_α_eV_Å": 0, "conduction_spin_splitting_meV": 0, "conduction_spin_splitting_coefficient_α_eV_Å": 0}, "ground_state": {"method": "r²SCAN", "program": "dft", "energy_above_hull_meV_per_atom": 81, "magnetic_order": "none"}, "notes_on_the_results": {"notes": ["Without the coupling, neither edge is a threefold level that lies clear of the other bands, so no split-off energy is given."]}, "run_times": {"this_property": ["r²SCAN+SOC single point with band energies (9 atoms, 48 k-points, with a search for the band edges over many further k-points): 9 s on 16 vCPUs (Intel Xeon)."]}}